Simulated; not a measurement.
{"material": "amorphous La₇₃Y₁₈Al₉ oxide", "nominal_atomic_percent": {"Al": 3.6, "La": 29.2, "O": 60.0, "Y": 7.2}, "how_its_cells_were_made": "The learned potential PET-MAD-S 1.6 cooled 6 melts of about 100 atoms (starting temperature 3500 to 4100 K) at 77 to 90 K/ps, with its pressure corrected to DFT's, to 45% of their starting temperature, and then to 300 K in a few ps. VASP, in r²SCAN+rVV10 without spin, then relaxed each glass's atoms and volume at 0 K. Springs kept the hot anions from pairing. So fast a quench leaves more disorder than a real glass has, and the composition may really crystallise or unmix.", "cell": "Number 6 of 6. One cell's values scatter about the glass's.", "atoms_in_the_cell": {"Al": 4, "La": 29, "O": 60, "Y": 7}, "structure": {"method": "A learned potential's quench, last relaxed in r²SCAN+rVV10 by our DFT code.", "cubic_cell_side_angstrom": 11.777, "positions_angstrom": {"Al": [[5.46, 1.92, 2.01], [8.49, 7.78, 4.74], [2.67, 9.98, 0.53], [1.06, 6.21, 7.86]], "La": [[8.88, 4.64, 6.3], [2.85, 2.07, 11.42], [6.04, 7.95, 11.01], [11.53, 0.24, 11.76], [8.74, 2.48, 11.28], [0.38, 5.81, 4.73], [3.14, 8.41, 8.84], [6.36, 4.63, 0.89], [2.91, 3.71, 7.34], [5.43, 10.79, 6.44], [2.63, 8.93, 4.83], [11.68, 2.76, 8.96], [7.74, 8.14, 7.75], [5.97, 1.84, 8.78], [11.63, 3.51, 1.58], [8.61, 9.05, 1.13], [8.76, 0.86, 6.39], [5.52, 11.35, 11.59], [10.72, 10.66, 3.96], [5.57, 2.35, 5.09], [9.37, 5.82, 10.92], [4.23, 7.56, 1.95], [11.27, 8.86, 7.02], [2.37, 0.07, 8.25], [8.73, 11.03, 9.62], [2.62, 0.32, 3.01], [11.56, 8.64, 10.43], [5.57, 6.2, 5.03], [0.6, 7.75, 1.87]], "O": [[2.26, 4.21, 0.96], [7.75, 6.17, 4.32], [10.83, 3.82, 10.95], [10.01, 10.26, 11.46], [4.86, 3.8, 8.44], [3.3, 11.61, 0.75], [4.28, 10.92, 4.33], [0.37, 8.78, 4.24], [1.18, 0.97, 10.05], [6.96, 0.38, 4.83], [1.13, 3.61, 3.98], [7.77, 6.87, 9.65], [7.2, 0.88, 10.56], [0.71, 4.74, 6.96], [6.02, 9.17, 1.57], [11.41, 5.73, 2.41], [1.36, 1.85, 7.11], [4.8, 5.84, 11.12], [7.15, 11.5, 7.83], [3.4, 9.86, 7.02], [11.56, 6.78, 8.88], [4.99, 5.46, 2.65], [9.91, 1.24, 4.37], [10.18, 10.69, 6.1], [9.41, 8.05, 3.27], [4.19, 0.64, 9.75], [4.05, 2.22, 3.02], [6.13, 0.31, 2.01], [1.16, 1.57, 1.36], [6.91, 5.96, 7.05], [4.53, 1.17, 6.87], [5.41, 7.94, 8.65], [1.69, 7.25, 11.61], [9.5, 7.35, 6.16], [7.2, 8.88, 5.28], [8.52, 10.74, 2.78], [10.27, 2.67, 6.93], [9.72, 9.06, 8.71], [2.68, 9.31, 2.21], [1.09, 9.76, 8.74], [1.42, 7.41, 6.57], [7.33, 2.86, 6.48], [4.09, 4.31, 5.25], [10.35, 7.49, 0.42], [7.53, 6.74, 0.77], [10.09, 1.16, 9.89], [4.7, 8.11, 4.12], [0.84, 0.24, 4.41], [2.65, 6.1, 8.66], [9.89, 1.55, 1.32], [2.29, 6.53, 3.36], [7.36, 4.13, 10.21], [10.1, 4.6, 4.43], [2.08, 3.59, 9.71], [3.85, 9.25, 11.18], [8.87, 4.37, 1.11], [6.77, 2.82, 2.77], [5.18, 2.48, 0.39], [0.93, 9.98, 0.33], [7.24, 9.82, 10.87]], "Y": [[3.07, 4.33, 3.09], [0.03, 2.17, 5.3], [6.03, 5.46, 9.02], [9.22, 5.82, 2.68], [2.59, 5.42, 10.88], [8.33, 1.14, 2.87], [6.27, 10.26, 3.42]]}}, "density": {"method": "The volume that VASP's r²SCAN+rVV10 gave after the learned potential's quench.", "known_error": "It was 4% from the measured density (root mean square) in 45 oxide glasses and dense films.", "g_per_cm3": 5.81}, "thermal_conductivity": {"method": "Calculated by the harmonic theory of Allen and Feldman, in r²SCAN+rVV10 without spin, by our plane-wave PAW DFT code. That relaxed the cell's atoms again at its volume, to 0.003 eV/Å, and found its force constants by perturbation theory, at 500 eV and Γ. They were interpolated to 4×4×4 wavevectors, with the long-ranged forces of the Born charges. A mode's diffusivity sums its couplings to the others by the heat flux, and we gave that sum's delta function a Gaussian's standard deviation of 0.85 meV, which is four spacings of the lower half of the modes. The modes have Bose–Einstein statistics, and the structure is frozen at every temperature. Anharmonicity, the long free paths of sound waves, any electrons' heat and a film's interfaces are left out.", "known_error": "It usually reads low, and it failed its check on films. For about 55 bulk oxide glasses at room temperature, it gave a median 0.8 of the measured value, and 0.65 to 1.1 for eight in ten. About a quarter of those were measured as diffusivities, which we multiplied by our own heat capacities. For 19 oxide and nitride films the median was 0.8 too, but that range was 0.5 to 1.6, and it predicted the changes between one laboratory's films no better than assuming none. In–Zn and In–Ga–Zn oxides read 0.45 to 0.75, and no oxide of Hf or Zr could be checked. Other temperatures are nearly unchecked, and the cold values can be much lower still, as Si₃N₄'s was at 100 K.", "at_300_k_w_per_m_k": 0.726, "along_x_y_and_z_at_300_k_w_per_m_k": [0.742, 0.715, 0.721], "by_temperature_w_per_m_k": {"100 K": 0.422, "150 K": 0.554, "200 K": 0.638, "250 K": 0.691, "300 K": 0.726, "400 K": 0.766, "500 K": 0.787, "600 K": 0.799}}, "dielectric_response": {"method": "Perturbation theory in r²SCAN+rVV10 by our DFT code, on a shifted 2×2×2 mesh, with the ions' part from the harmonic modes at Γ. One soft mode can dominate that part in a cell.", "known_error": "These weren't themselves checked against measurements. In 356 oxide cells both constants were a median 2% above those of a method in VASP, whose static constant erred by about 25% against measured oxides. That one was 1.6 to 1.8 times too high for five of nine films with much La or Zr, and only 0.4 to 0.6 of the four highest measured constants, those of Nb₂O₅, SrTa₂O₆, LaLuO₃ and a bismuth borate.", "electronic_dielectric_constant": 4.1, "static_dielectric_constant": 24.4, "mean_born_charges_e": {"Al": 2.52, "La": 4.03, "O": -2.55, "Y": 3.72}}, "run_times": ["r²SCAN+rVV10 relaxation, perturbation theory with a field and Allen–Feldman sums in our DFT code (100 atoms): 592 s on 16 vCPUs (AMD EPYC)."]}